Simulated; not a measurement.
{"subject": "a clean grain boundary", "material": "Au (fcc)", "boundary": "Σ33 (225)[1-10] symmetric tilt boundary", "method": "Plane-wave PAW DFT in our DFT code, at 0 K, without vibrations or spin–orbit coupling. The cell is a periodic bicrystal of 76 atoms, with two equivalent boundaries about 14 Å apart. r²SCAN relaxed its atoms (to 0.01 eV/Å, from a shaken start in place of the program's test for saddles) and its third vector, with the other two held at r²SCAN's bulk lattice. The boundary's energy is the bicrystal's excess over the perfect crystal, on the same k-points in the plane. The work of separation is the energy to part one boundary into two faces in the same repeat, so it has no plastic work and no larger reconstruction. The faces are as the cut leaves them, and may keep part of the boundary. r²SCAN relaxed the faces on a coarser mesh, and their energy is on the bicrystal's. The values in PBEsol and RPBE are single points on r²SCAN's structures, scaled evenly to each method's own bulk volume. The bicrystal's mesh has 96 k-points, a Gaussian smearing of 0.15 eV is extrapolated to none, and the smooth cutoff's middle is 450 eV in r²SCAN, 450 eV in PBEsol and 450 eV in RPBE. The search for lower electronic states was on for these energies.", "search": "Potentials only proposed the structures. 4,015 trials, many with annealing, varied the grains' slide and the boundary's number of atoms, in repeats of up to 2 coincidence cells. Most ran on the learned potential NEP89, and the learned potential PET-MAD ranked the best. The first two searches, which were independent, ended on the same energy. r²SCAN relaxed 6 candidates, and this is the lowest that ended soundly, or the simplest within 0.003 J/m² plus 0.7% of it. The cut is the weakest that the potential found among 60 flat and wavy ones, with the two weakest compared in r²SCAN.", "lab_check": "This sort missed its lab check, of clean boundaries in metals. The median of three of our higher-energy boundaries stood for a polycrystal. The energies were measured hot, and ours are at 0 K. Works of separation are unchecked.", "our_tests": "These are of samples from all our crystals. Of 62 boundaries searched again, about three times as long and from other seeds, 4 fell by 3 to 5% in energy and no other by over 1%. In 30, grains 1.7 times as thick changed the energy by 1.3% on average (at most 6.5%), and the excess volume by 0.03 Å (10% of its mean). Relaxing 13 again, with no symmetry and the program's own tolerances and test for saddles, left 12 within 0.5%, while one grain of the other transformed. On six, VASP's r²SCAN was within 3% of our DFT code's in the work of separation, and in the energy within 4%, or 0.003 J/m² for a twin of 0.02.", "doubts": ["Some of these results are doubtful; see the notes after them."], "geometry": {"relation": "The upper grain is the lower one turned by 180° about the boundary's normal.", "disorientation_deg": 59.0, "lower_grain's_directions": {"x": "[1-10]", "y": "[55-4]"}, "r²SCAN_lattice_constants_A": [4.124, 4.124, 4.124], "in_series": ["symmetric tilt about [1-10], at 59.0° (the tilt angle, which is 0° on (001))"]}, "boundary_energy_J_m2": {"r²SCAN": 0.259, "PBEsol": 0.342, "RPBE": 0.222}, "work_of_separation_J_m2": {"r²SCAN": 1.76, "PBEsol": 2.0, "RPBE": 1.01}, "agreement": "The methods agree on the sign of the boundary's energy, and span 46% of r²SCAN's value. The methods agree on the sign of the work of separation, and span 56% of r²SCAN's value.", "r²SCAN_plain_faces": {"about": "r²SCAN relaxed the perfect crystal's slab, 14 Å thick or more and in its smallest repeat, at the flat cut on this plane that the potential found weakest. Where the grains' planes differ, it's the mean of their two slabs. The work to those faces is the work of that cleaving less the boundary's energy.", "work_of_cleaving_the_perfect_crystal_J_m2": 2.09, "work_of_separation_to_those_faces_J_m2": 1.83}, "r²SCAN_form": {"about": "A bond joins atoms within 3.52 Å. An atom is disturbed if its nearest shells, of twelve or more atoms, lie, as a root mean square, over a tenth of the shortest bond from their places in either grain. A hole's radius is the distance from its middle to the nearest nucleus. Counts are for one boundary.", "excess_volume_A3_per_A2": 0.17, "repeat_in_coincidence_cells": 1, "repeat's_area_A2": 48.9, "the_boundary's_plane_is": "no mirror or glide plane", "disturbed_atoms_per_nm2": 32.7, "net_bonds_missing_per_nm2": 10.2, "bonds_cut_in_separation_per_nm2": 43.0, "shortest_distances_A": {"bicrystal": {"Au–Au": 2.72}, "bulk": {"Au–Au": 2.92}}, "roomiest_hole's_radius_A": {"bicrystal": 2.25, "bulk": 2.06}}, "r²SCAN_sites": {"about": "The 12 most disturbed of the boundary's unlike sites, and then the bulk's.", "columns": ["element", "height_over_the_boundary_A", "in_each_repeat", "bonds", "shortest_bond_A", "mean_bond_A", "voronoi_volume_A3", "bader_charge_e"], "rows": [["Au", -0.34, 1, 11, 2.82, 2.91, 18.3, -0.01], ["Au", -1.36, 1, 11, 2.85, 2.93, 18.6, 0.0], ["Au", 0.47, 1, 11, 2.86, 2.93, 18.5, 0.01], ["Au", -1.5, 1, 11, 2.72, 2.9, 17.9, -0.01], ["Au", 1.5, 1, 11, 2.77, 2.9, 18.0, 0.0], ["Au", -0.23, 1, 11, 2.77, 2.9, 18.0, -0.01], ["Au", 0.91, 1, 11, 2.76, 2.91, 18.1, 0.0], ["Au", 1.16, 1, 11, 2.72, 2.94, 18.4, -0.01], ["Au", 2.38, 1, 11, 2.8, 2.9, 17.9, -0.01], ["Au", -2.61, 1, 12, 2.82, 2.92, 17.1, -0.01], ["Au", 3.67, 1, 11, 2.76, 2.9, 17.9, -0.01], ["Au", -2.8, 1, 10, 2.83, 2.91, 18.9, 0.0], ["Au", "bulk", null, 12, 2.92, 2.92, 17.5, 0.0]]}, "r²SCAN_other_forms": [{"repeat_in_coincidence_cells": 1, "boundary_energy_J_m2": 0.267, "excess_volume_A3_per_A2": 0.17}], "r²SCAN_structure": {"about": "The relaxed bicrystal, in Cartesian Å. One boundary lies at z = 13.81, and the other at about 0.", "cell": [[2.916, 0.0, 0.0], [0.0, 16.754, 0.0], [0.0, 0.0, 27.627]], "atoms": ["Au 0.73 7.32 0.47", "Au 2.19 0.31 0.91", "Au 2.19 12.10 1.16", "Au 2.19 5.08 1.50", "Au 0.73 9.78 2.15", "Au 0.73 2.59 2.30", "Au 2.19 14.62 2.38", "Au 2.19 7.53 3.15", "Au 0.73 12.33 3.62", "Au 2.19 0.40 3.67", "Au 0.73 5.21 3.96", "Au 2.19 10.06 4.68", "Au 0.73 14.90 4.87", "Au 2.19 2.92 4.88", "Au 0.73 7.86 5.76", "Au 2.19 12.65 6.09", "Au 0.73 0.68 6.17", "Au 2.19 5.51 6.39", "Au 0.73 10.44 7.23", "Au 2.19 15.20 7.38", "Au 0.73 3.23 7.39", "Au 2.19 8.26 8.34", "Au 0.73 12.98 8.61", "Au 2.19 1.01 8.67", "Au 0.73 5.88 8.80", "Au 2.19 10.80 9.81", "Au 2.19 3.61 9.86", "Au 0.73 15.55 9.87", "Au 0.73 8.69 11.01", "Au 2.19 13.32 11.14", "Au 0.73 1.46 11.18", "Au 2.19 6.27 11.20", "Au 2.19 16.02 12.30", "Au 0.73 4.09 12.31", "Au 0.73 11.15 12.45", "Au 0.73 7.10 13.47", "Au 0.73 13.84 13.59", "Au 2.19 2.05 13.71", "Au 2.19 9.44 14.28", "Au 0.73 16.45 14.72", "Au 0.73 4.65 14.97", "Au 0.73 11.67 15.31", "Au 2.19 6.98 15.96", "Au 2.19 14.17 16.11", "Au 0.73 2.13 16.20", "Au 0.73 9.22 16.97", "Au 2.19 4.43 17.43", "Au 0.73 16.36 17.49", "Au 2.19 11.54 17.77", "Au 0.73 6.69 18.49", "Au 2.19 1.86 18.68", "Au 0.73 13.83 18.69", "Au 2.19 8.89 19.57", "Au 0.73 4.11 19.91", "Au 2.19 16.07 19.98", "Au 0.73 11.25 20.20", "Au 2.19 6.32 21.04", "Au 0.73 1.55 21.19", "Au 2.19 13.53 21.21", "Au 0.73 8.49 22.15", "Au 2.19 3.77 22.43", "Au 0.73 15.74 22.48", "Au 2.19 10.88 22.61", "Au 0.73 5.96 23.63", "Au 0.73 13.14 23.67", "Au 2.19 1.20 23.68", "Au 2.19 8.06 24.82", "Au 0.73 3.43 24.96", "Au 2.19 15.30 24.99", "Au 0.73 10.48 25.02", "Au 0.73 0.74 26.11", "Au 2.19 12.67 26.12", "Au 2.19 5.61 26.27", "Au 2.19 9.65 27.28", "Au 2.19 2.92 27.40", "Au 0.73 14.71 27.53"]}, "notes_on_the_results": {"doubts": ["A lower candidate was set aside, since its grains had distorted to their middles or its relaxation hadn't ended.", "With all its atoms free, the cleaved cell's thin grains or its second boundary changed, and r²SCAN's work of separation was 1.66 J/m². So the half of it around that boundary was held, which can leave the work a few per cent high.", "On the final mesh the cleaved cell has a force of 0.4 eV/Å left, counting its held atoms.", "The grains are distorted even in their middles (an atom's neighbours lie up to 0.26 Å from their places), so the two boundaries interact. ", "Its other forms may differ from it only in their grains' thickness."]}, "run_times": ["search for the boundary's low forms, on the learned potential NEP89 (in LAMMPS) and the learned potential PET-MAD, 2 runs: 813 to 836 s each on 16 vCPUs (AMD EPYC).", "r²SCAN relaxation of the bulk, in our DFT code (1 atoms): 11 s on 16 vCPUs (AMD EPYC).", "r²SCAN relaxation of one form of the boundary, with single points of it and of the perfect crystal, in our DFT code, 6 runs (76 to 82 atoms): 338 to 1,471 s each on 16 vCPUs (AMD EPYC, AMD EPYC 9R45, Intel Xeon).", "r²SCAN single points of the bicrystal and the perfect crystal, in our DFT code, 2 runs (76 atoms): 65 to 72 s each on one H100.", "search for the weakest cut, on the learned potential PET-MAD, 2 runs (76 atoms): 92 to 115 s each on 16 vCPUs (AMD EPYC).", "r²SCAN relaxation and single point of the cleaved cell, in our DFT code, 5 runs (39 to 76 atoms): 31 to 43 s each on one H100.", "PBEsol relaxation of the bulk, in our DFT code (1 atoms): 11 s on 16 vCPUs (AMD EPYC).", "PBEsol single points of the bicrystal and the perfect crystal, in our DFT code (76 atoms): 43 s on one H100.", "PBEsol single point of the cleaved cell, in our DFT code (76 atoms): 28 s on one H100.", "RPBE relaxation of the bulk, in our DFT code (1 atoms): 11 s on 16 vCPUs (AMD EPYC).", "RPBE single points of the bicrystal and the perfect crystal, in our DFT code (76 atoms): 42 s on one H100.", "RPBE single point of the cleaved cell, in our DFT code (76 atoms): 21 s on one H100.", "search for the perfect crystal's weakest flat cut, on the learned potential PET-MAD (39 atoms): 44 s on 8 vCPUs (AMD EPYC)."]}